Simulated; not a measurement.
{"formula": "RuPd3Pt4", "space_group": "I4/mmm", "property": "Bader charges", "method": {"name": "r²SCAN, with Bader's analysis of the density", "program": "our DFT code", "known_error": "In our tests on over 100 crystals, our DFT code's and VASP's mean charges of an element differed by 0.01 e in the median, and by about 0.3 e at most, in perchlorates, where our DFT code's match a calculation with all the electrons."}, "notes": ["A Bader charge is not an oxidation state: in a salt it's usually smaller, and in an alloy it also counts how the atoms share the space.", "Our own script averages the atoms' charges, and gives any maximum of the density on a bond between two like atoms of a non-metal or metalloid to those atoms.", "Electrons between the atoms, as in an electride, count as an atom's unless the density has a maximum there.", "The values leave out spin–orbit coupling.", "The remaining notes are on the crystal's structure and ground state.", "The magnetic orders were compared without spin–orbit coupling, which is strong on Ru, and can change which is lowest.", "r²SCAN can give a metal moments that are too large, or that the real one lacks, and can choose the wrong order."], "structure": {"cell": {"a": 3.906, "c": 15.735}, "sites": [["Ru", "2a", 0, 0, 0], ["Pd", "2b", 0, 0, 0.5], ["Pd", "4e", 0, 0, 0.2495], ["Pt", "8g", 0, 0.5, 0.1225]], "relaxed_in": "r²SCAN", "starting_structure": "a calculated one from the Alexandria database"}, "values": {"mean_charges_e": {"Ru": 0.57, "Pd": 0.09, "Pt": -0.21}, "mean_basin_volumes_Å3": {"Ru": 13.3, "Pd": 14.0, "Pt": 16.2}}, "ground_state": {"method": "r²SCAN", "program": "our DFT code", "energy_above_hull_meV_per_atom": 35, "magnetic_order": "antiferromagnetic"}, "run_times": {"this_property": ["Our DFT code, r²SCAN single point with Bader charges (16 atoms, 450 k-points, spin-polarised): 70 s on 16 vCPUs (Intel Xeon)."]}}